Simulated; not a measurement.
{"property": "core-level binding energies and their shifts (XPS)", "surface": "dried amorphous SiO₂, with strained, exposed Si and 1.4 free OH per nm²", "species": "HfCl4 (hafnium tetrachloride), after a reaction on the surface. It is split into Cl3Hf (bonded to the surface's O) and Cl (bonded to the surface's Si). Within the adsorbate 1 Hf–Cl bond opened. Within the slab 1 Si–O bond opened.", "series": ["Core levels of the products of the adsorption of compounds of Hf on dried amorphous SiO₂, with strained, exposed Si and 1.4 free OH per nm², changing the ligands", "Core levels of the products of the adsorption of the compounds MCl4 on dried amorphous SiO₂, with strained, exposed Si and 1.4 free OH per nm², changing the central atom M", "Core levels of the products of the adsorption of HfCl4 on amorphous SiO₂, changing how the surface is ended"], "slab": "The slab was cut from a glass that the learned potential PET-MAD-S 1.6 quenched from the melt, and that r²SCAN+rVV10 relaxed to zero stress. Its lower part is held, and the cut bonds there are capped with H or OH. That potential chose which silanols to condense, and annealed the top, and r²SCAN+rVV10 then chose among several forms. Here its cell has 58 O, 29 Si, 8 H, Hf and 4 Cl in all, on 1.45 nm², which makes 0.69 of the added species per nm². This is one patch of 1.5 nm² of one glass, whose sites differ from each other and from other patches'. It has strained small rings, and hollows about 5 Å deep. Its two silanols are a vicinal pair, with no hydrogen bond. One top Si is strongly flattened, and may be unusually reactive. The clean face is metastable, as a rearranged form of a slab of 95 atoms lies about 2.4 eV lower in r²SCAN+rVV10.", "definition": "A binding energy is the energy that takes one electron out of that atom's core shell, with the other electrons relaxed and the nuclei held, as in the main line of an X-ray photoelectron spectrum (XPS). It counts from the clean face's vacuum level, with the substrate's own lines held where they are on the clean face, as spectra are aligned in practice. A measured spectrum counts from the sample's Fermi level, and so lies several eV lower, so it's the distances between the lines here, the substrate's included, that compare with one. A shift is this line less the other, so that a positive one is a higher binding energy. Its initial-state part is the change in the depth of the shell's Kohn–Sham level without a hole, and its final-state part is the rest, which is negative where the hole is better screened. Satellites, multiplets and vibrations are left out.", "method": "Plane-wave PAW DFT in VASP 6.6.1, in r²SCAN, HSE06 and PBEsol, all on that one structure, with a cutoff of 450 eV, real-space projectors, Gaussian smearing of 0.05 eV, the Γ point, and the Coulomb kernel cut off across the vacuum. The PAW files are O, Si_GW, H, Hf_sv_GW and Cl_GW. Each energy is the difference of two self-consistent total energies, with and without the hole (ΔSCF). The hole is spherical and has no spin, and the rest of the core is frozen. The runs have no spin. The electron leaves the slab. Our own classical correction turns the thin slab, with a hole in every cell, into a thick solid with one hole. It treats the hole as a charge in a layered dielectric (after Komsa and Pasquarello, Phys. Rev. Lett. 110, 095505, 2013), whose permittivity is the slab's own answer to a field in r²SCAN. With a hole the bands' fillings are held, with few or no empty bands, so VASP's warnings of too few bands and of their order are expected. The energy is minimised until a step gains under 3 meV, or for at most 16 steps (twice, if those still gain over 30), in PBEsol from the ground state's orbitals, and then in each other functional from the last one's. That aims at the state which grows out of the ground state, though where the hole pulls an empty level down, electrons can drift into it. Charges are Bader's, from critic2, and count the hole's own. They're only a rough guide to a shift, since a hole makes its atom's basin swell, and the border between two atoms of one element moves easily. So a species' gain of Bader electrons overstates what the hole draws from the slab, most of all where its atom is bonded to the surface. A bond here is a distance within about 0.4 Å of the sum of two covalent radii.", "scale": "The calculation gives only differences, so each functional is made to match one measured line of each element, which no shift depends on: Hf 4f7/2 at 14.2 eV from the Fermi level in hafnium (as given by the X-Ray Data Booklet), with HSE06 made to match r²SCAN on HfCl4 gas instead; Cl 2p3/2 at 207.39 eV in HCl gas (as given by Beach, 1985); Si 2p3/2 at 107.1 eV in SiH4 gas (our estimate from the 107.3 eV that Ozaki et al., 2016 give for Si 2p, which we take for the doublet's centre); O 1s at 539.9 eV in H2O gas (as given by Ozaki et al., 2016). ", "known_errors": "Our lab check was on OH, water and small molecules on oxides, half of them on TiO₂. r²SCAN missed 14 measured shifts between two lines of one element in one sample by 0.30 eV on average, or 11% of their mean size (HSE06 by 0.31 eV and PBEsol by 0.29 eV), and by 1.1 at most, and had the right sign in 14 of the 14 of 0.2 eV or more. It missed 4 distances between lines of unlike elements by 0.34 eV on average, or 0.16% (HSE06 by 0.26 eV and PBEsol by 0.53 eV), and by 0.5 at most. That met our own marks. It had no case like this one, with such a species on this sort of substrate, so these values' errors may be larger. A transition metal's own line in a compound is less sure: r²SCAN missed 6 measured shifts of Ti, Cr, Fe and Co between gases by 0.45 eV on average, or 18% (HSE06 by 0.30 eV). The scale of Hf is set in a metallic crystal, and carries over to other materials less well. On such scales r²SCAN's binding energies of gases were off from measurements by -0.1 to +0.1 eV for Sn, -1.2 to -0.3 eV for Ti, -1.1 to -0.3 eV for Cr, +0.3 to +0.4 eV for Fe and +0.2 to +0.9 eV for Co (at most 0.3%), and no other element was tested. A distance between such a line and another element's has that error too, and shifts between like compounds should be surer. On the molecules by which we chose the PAW files, r²SCAN's shifts differed on average from those of all-electron PySCF, whose whole core relaxes, by 0.04 eV for Hf (2%; 3 molecules; 0.25 eV in the final-state part alone), 0.09 eV for Cl (3%; 7 molecules; 0.03 eV in the final-state part alone), 0.18 eV for Si (7%; 6 molecules; 0.11 eV in the final-state part alone) and 0.03 eV for O (2%; 8 molecules; 0.05 eV in the final-state part alone). In tests on a few insulators and semiconductors, a line moved by 0.03 eV on average and 0.16 at most with the holes twice as far apart, at the same coverage (21 holes, in PBEsol); by 0.03 eV on average and 0.10 at most with a thicker slab (9 holes, in PBEsol); by 0.01 eV on average and 0.08 at most with a finer k-mesh (15 holes, in PBEsol); by 0.03 eV on average and 0.13 at most with a cutoff of 600 eV and exact projectors (9 holes, in r²SCAN). Between our thin slabs of one compound, the distance of the substrate's own lines from each other varies by up to about 0.4 eV (0.7 in SrTiO₃). No shift of a surface species from a free molecule was checked against measurements, and such a one also has the error of the face's vacuum level. The lines are for this coverage, and include the field of the species in the other cells. In three PBEsol tests outside metals, a quarter of the coverage moved a line by 0.14 to 0.37 eV, or 14 to 27% of the species' change to the vacuum level. A line also depends on its structure: bonds 0.02 Å shorter moved one molecule's Hf 4f by 0.22 eV.", "substrate": {"about": "Its own lines are of a hole on one atom near the clean slab's middle, which is only 5 Å under its outermost atoms, moved by their initial-state shifts to the mean of that element's atoms there.", "binding_energy_eV": {"Si 2p3/2": {"r²SCAN": 108.81, "HSE06": 108.85, "PBEsol": 108.57}, "O 1s": {"r²SCAN": 538.17, "HSE06": 538.16, "PBEsol": 538.18}}, "standard_deviation_of_those_atoms'_levels_in_r²SCAN_eV": {"Si": 0.18, "O": 0.16}, "electronic_permittivity_in_the_slab's_middle_in_r²SCAN": 2.3, "change_of_the_vacuum_level_from_the_clean_face's_in_r²SCAN_eV": -0.02}, "lines": [{"line": "Hf 4f7/2", "atom": "Hf1", "which_is": "Hf in Cl3Hf, bonded to 3 Cl, and to O of the surface", "atoms_like_it_with_itself": 1, "bond_lengths_ang": {"Cl": [2.31, 2.31, 2.32], "surface O": [1.9]}, "height_over_the_clean_face's_outermost_heavy_atom_ang": 0.9, "binding_energy_eV": {"r²SCAN": 23.38, "HSE06": 23.4, "PBEsol": 22.99}, "shifts": [{"from": "free HfCl4's Hf bonded to 4 Cl", "eV": {"r²SCAN": -0.89, "HSE06": -0.87, "PBEsol": -0.9}, "initial-state_part_in_r²SCAN_eV": -0.33, "final-state_part_in_r²SCAN_eV": -0.56}], "in_r²SCAN": {"bader_charge_without_and_with_the_hole_e": [2.39, 2.44], "species'_gain_of_bader_electrons_with_the_hole": 0.25, "correction_for_the_hole's_images_already_included_eV": 2.43}}, {"line": "Cl 2p3/2", "atom": "Cl2", "which_is": "Cl, bonded to Si of the surface", "atoms_like_it_with_itself": 1, "bond_lengths_ang": {"surface Si": [2.03]}, "height_over_the_clean_face's_outermost_heavy_atom_ang": 0.3, "binding_energy_eV": {"r²SCAN": 206.0, "HSE06": 206.02, "PBEsol": 205.96}, "shifts": [{"from": "free HfCl4's Cl bonded to Hf", "eV": {"r²SCAN": -0.13, "HSE06": -0.13, "PBEsol": -0.17}, "initial-state_part_in_r²SCAN_eV": 0.17, "final-state_part_in_r²SCAN_eV": -0.3}], "in_r²SCAN": {"bader_charge_without_and_with_the_hole_e": [-0.76, 0.05], "species'_gain_of_bader_electrons_with_the_hole": 0.17, "correction_for_the_hole's_images_already_included_eV": 2.3}}, {"line": "Cl 2p3/2", "atom": "Cl3", "which_is": "Cl in Cl3Hf, bonded to Hf", "atoms_like_it_with_itself": 3, "bond_lengths_ang": {"Hf": [2.31]}, "height_over_the_clean_face's_outermost_heavy_atom_ang": 2.4, "binding_energy_eV": {"r²SCAN": 205.39, "HSE06": 205.42, "PBEsol": 205.38}, "shifts": [{"from": "free HfCl4's Cl bonded to Hf", "eV": {"r²SCAN": -0.74, "HSE06": -0.73, "PBEsol": -0.76}, "initial-state_part_in_r²SCAN_eV": -0.15, "final-state_part_in_r²SCAN_eV": -0.59}], "in_r²SCAN": {"bader_charge_without_and_with_the_hole_e": [-0.59, 0.12], "species'_gain_of_bader_electrons_with_the_hole": 0.13, "range_of_the_like_atoms'_initial-state_shifts_from_this_one_eV": [-0.06, 0.0], "correction_for_the_hole's_images_already_included_eV": 2.51}}, {"line": "Si 2p3/2", "atom": "Si4", "which_is": "surface Si bonded to 3 O, and to Cl of the species", "atoms_like_it_with_itself": 1, "bond_lengths_ang": {"O": [1.61, 1.61, 1.63], "species Cl": [2.03]}, "height_over_the_clean_face's_outermost_heavy_atom_ang": -1.5, "binding_energy_eV": {"r²SCAN": 109.17, "HSE06": 109.23, "PBEsol": 108.92}, "shifts": [{"from": "the substrate's own line", "eV": {"r²SCAN": 0.36, "HSE06": 0.38, "PBEsol": 0.35}, "initial-state_part_in_r²SCAN_eV": 0.48, "final-state_part_in_r²SCAN_eV": -0.12}], "in_r²SCAN": {"bader_charge_without_and_with_the_hole_e": [3.17, 3.25], "correction_for_the_hole's_images_already_included_eV": 2.21}}, {"line": "O 1s", "atom": "O5", "which_is": "surface O bonded to Si, and to Hf of the species", "atoms_like_it_with_itself": 1, "bond_lengths_ang": {"Si": [1.63], "species Hf": [1.9]}, "height_over_the_clean_face's_outermost_heavy_atom_ang": -0.8, "binding_energy_eV": {"r²SCAN": 537.52, "HSE06": 537.51, "PBEsol": 537.55}, "shifts": [{"from": "the substrate's own line", "eV": {"r²SCAN": -0.64, "HSE06": -0.65, "PBEsol": -0.62}, "initial-state_part_in_r²SCAN_eV": 0.04, "final-state_part_in_r²SCAN_eV": -0.68}], "in_r²SCAN": {"bader_charge_without_and_with_the_hole_e": [-1.4, -0.81], "correction_for_the_hole's_images_already_included_eV": 2.31}}], "agreement_of_the_functionals": {"shifts_whose_sign_they_agree_on": 5, "shifts_whose_sign_they_disagree_on": 0, "their_mean_span": "0.03 eV, or 6% of the shifts' mean size"}, "clean_face's_top_atoms'_binding_energies_in_r²SCAN_eV": ["O bonded to H and Si, 0.3 Å deep: 538.64", "Si bonded to 4 O, 1.1 Å deep: 109.34", "O bonded to 2 Si, 1.6 Å deep: 537.91"], "structure": {"about": "In Å, with z along the outward normal. The atoms with lines are numbered, and the rest of the species and the slab's nearest atoms follow.", "cell_ang": [[12.048, 0.0, 0.0], [-0.184, 12.041, 0.0], [0.0, 0.0, 23.0]], "atoms": ["Hf1 0.00 0.00 0.00", "Cl2 3.54 3.00 -0.62", "Cl3 0.24 1.76 1.47", "Si4 2.51 2.81 -2.36", "O5 -0.56 0.78 -1.64", "Cl -1.63 -1.44 0.80", "Cl 2.04 -1.04 -0.29", "O 3.10 3.88 -3.41", "O 0.98 3.27 -2.08", "O 2.71 1.29 -2.90", "Si -1.72 1.70 -2.31", "O -3.12 1.01 -1.84", "O -1.51 3.25 -1.77", "O -1.66 1.56 -3.96", "H -0.50 -3.88 -0.34", "Si 2.81 4.32 -4.93", "Si 3.75 0.52 -3.91", "O 4.46 -2.56 -1.49", "H 4.15 6.04 -1.04", "Si -0.29 4.28 -2.21", "O 0.43 0.11 -4.65", "O 0.40 2.74 -4.86", "O 4.73 1.66 -4.48", "O -0.33 -3.74 -1.27", "Si -0.45 1.39 -5.05", "O 2.70 3.01 -5.87", "O 2.22 -4.31 -1.75"]}, "run_times": ["the ground state of a slab in VASP, in PBEsol and then r²SCAN and then HSE06, with its answer to a field (100 atoms): 1,424 s on 16 vCPUs (AMD EPYC).", "a core hole of a slab in VASP, in PBEsol and then r²SCAN and then HSE06, 5 runs (100 atoms): 699 to 891 s each on 16 vCPUs (AMD EPYC)."]}